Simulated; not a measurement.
{"formula": "Al6Ge5", "space_group": "R-3c", "property": "effective masses", "method": {"name": "r²SCAN without spin–orbit coupling or phonons, as the bare bands' conductivity masses, averaged over each edge's carriers at 300 K", "program": "The DFT code and BoltzTraP2 26.3.1", "known_error": "In our tests against HSE06 with spin–orbit coupling, r²SCAN's mean masses were 8% off for the electrons of 12 semiconductors and 13% off for the holes of nine, which were mostly too light."}, "notes": ["A carrier's mass is the harmonic mean over directions.", "The distance to the next band is the least at one k-point, among the states within 0.1 eV of the edge.", "Spin–orbit coupling splits a degenerate valence top, and can make the holes' density-of-states mass lighter.", "Coordinates of k are in the reciprocal axes of the conventional cell."], "caution": "Some of these results are doubtful; see the notes after them.", "values": {"electron_mass_mₑ": 0.26, "electron_masses_by_direction_mₑ": {"in the ab plane": 0.25, "along c": 0.3}, "electron_density_of_states_mass_mₑ": 1.4, "effective_density_of_conduction_states_at_300_K_per_cm3": 4.2e+19, "conduction_bottom_at": "near k = (0.32, 0.36, 0.18)", "distance_to_the_next_conduction_band_eV": 0.16, "hole_mass_mₑ": 0.38, "hole_masses_by_direction_mₑ": {"in the ab plane": 0.27, "along c": 1.9}, "hole_density_of_states_mass_mₑ": 1.1, "effective_density_of_valence_states_at_300_K_per_cm3": 2.8e+19, "valence_top_at": "Γ", "distance_to_the_next_valence_band_eV": 0.0}, "structure": {"cell": {"a": 11.455, "c": 11.666}, "sites": [["Al", "36f", 0.0763, 0.2389, 0.4091], ["Ge", "12c", 0, 0, 0.1436], ["Ge", "18e", 0.35, 0, 0.25]], "relaxed_in": "r²SCAN", "starting_structure": "a calculated one from the Materials Project"}, "ground_state": {"method": "r²SCAN", "program": "dft", "energy_above_hull_meV_per_atom": 47, "magnetic_order": "none"}, "notes_on_the_results": {"notes": ["Two bands meet at the valence top.", "With spin–orbit coupling the valence top is at a point near k = (0, 0, 0.16), so the holes' masses may differ from these.", "The remaining notes are on the crystal's structure and ground state.", "At its size, the gap in r²SCAN is typically 20 to 40% too narrow, by our tests, and can be under half the real one."]}, "run_times": {"this_property": ["r²SCAN single point with band energies, 6 runs (22 atoms, 54 k-points): from 13 s (bands at 23 k-points) to 71 s (bands at 254 k-points) on 16 vCPUs, summing to 3.5 min.", "r²SCAN single point with band energies (22 atoms, 54 k-points, bands at 2 k-points): 25 s on 4 vCPUs (AMD EPYC).", "BoltzTraP2, band interpolation and Boltzmann transport (22 atoms, 7 bands, 629 irreducible k-points): 13 s on 4 vCPUs (AMD EPYC).", "Together these used 59 vCPU-minutes."]}}